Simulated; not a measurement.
{"formula": "C17H11BCl2F2N2O2", "space_group": "P-1", "property": "relaxed structure and formation energy", "method": {"name": "r²SCAN+rVV10", "program": "dft", "known_error": "On molecular and organic crystals with hydrogen in our tests, none with a Hubbard U, it put 14 formation energies 0.1 eV per atom below their measured enthalpies, and made volumes 5% too small, on average. Its competing phases and elements may have used any of our builds. Put on one zero, their energies agreed within 0.13 meV per atom in nine of ten, but about one magnetic run in fifty ended in another state."}, "notes": ["The hull is built from a list of measured and predicted phases of these elements, in the same method. Most of those were relaxed by a learned potential and then loosely by DFT, which in a few left the potential's cell as it was.", "The formation energy leaves out zero-point energy, which matters with so much hydrogen.", "The cohesive energy is relative to free atoms, and not to free molecules.", "An organic compound can lie far above the hull and still keep, since its bonds change only over high barriers.", "The groups are judged by their atoms' distances, and leave out bonds to metals.", "A label such as C1 counts that element's sites, in the structure's order.", "Our list of phases has no other structure of this formula, so none was compared."], "caution": "Some of these results are doubtful; see the notes after them.", "structure": {"cell": {"a": 7.743, "b": 10.236, "c": 10.166, "alpha": 95.57, "beta": 102.99, "gamma": 96.59}, "sites": [["C", "2i", 0.0033, 0.0112, 0.1774], ["C", "2i", 0.0174, 0.6373, 0.7463], ["C", "2i", 0.0313, 0.7672, 0.7145], ["C", "2i", 0.0578, 0.5572, 0.18], ["C", "2i", 0.0666, 0.4306, 0.7401], ["C", "2i", 0.0791, 0.14, 0.2371], ["C", "2i", 0.0876, 0.4265, 0.1752], ["C", "2i", 0.1085, 0.9248, 0.1318], ["C", "2i", 0.1455, 0.8075, 0.6324], ["C", "2i", 0.1724, 0.9286, 0.5794], ["C", "2i", 0.2625, 0.1802, 0.2504], ["C", "2i", 0.2868, 0.9145, 0.4941], ["C", "2i", 0.2907, 0.9647, 0.1451], ["C", "2i", 0.328, 0.7847, 0.4971], ["C", "2i", 0.3667, 0.0932, 0.2044], ["C", "2i", 0.409, 0.8735, 0.1026], ["C", "2i", 0.4233, 0.6546, 0.0131], ["H", "2i", 0.0473, 0.8265, 0.0832], ["H", "2i", 0.1176, 0.6354, 0.134], ["H", "2i", 0.1116, 0.0152, 0.6014], ["H", "2i", 0.139, 0.0197, 0.8374], ["H", "2i", 0.1759, 0.381, 0.1226], ["H", "2i", 0.3234, 0.2785, 0.2996], ["H", "2i", 0.3355, 0.9861, 0.4351], ["H", "2i", 0.3273, 0.5709, 0.9568], ["H", "2i", 0.5086, 0.1229, 0.2148], ["H", "2i", 0.4994, 0.3723, 0.8922], ["H", "2i", 0.5123, 0.6896, 0.951], ["B", "2i", 0.2607, 0.5761, 0.6164], ["O", "2i", 0.3173, 0.7549, 0.0435], ["O", "2i", 0.4302, 0.0998, 0.8797], ["N", "2i", 0.114, 0.5459, 0.6964], ["N", "2i", 0.245, 0.7197, 0.5796], ["Cl", "2i", 0.1569, 0.2917, 0.7046], ["Cl", "2i", 0.4663, 0.714, 0.4132], ["F", "2i", 0.2316, 0.4867, 0.5011], ["F", "2i", 0.4284, 0.5729, 0.7015]], "relaxed_in": "r²SCAN+rVV10", "before_relaxation": {"source": "a measured one from the Crystallography Open Database", "space_group": "P-1", "cell": {"a": 7.831, "b": 10.301, "c": 10.462, "alpha": 96.58, "beta": 101.74, "gamma": 97.03}, "sites": [["C", "2i", 0.0043, 0.0129, 0.1761], ["C", "2i", 0.019, 0.6385, 0.7456], ["C", "2i", 0.0314, 0.7664, 0.7126], ["C", "2i", 0.0527, 0.5529, 0.1796], ["C", "2i", 0.07, 0.4338, 0.7416], ["C", "2i", 0.0794, 0.1401, 0.2392], ["C", "2i", 0.0842, 0.4239, 0.1762], ["C", "2i", 0.1095, 0.927, 0.1314], ["C", "2i", 0.1425, 0.8057, 0.6303], ["C", "2i", 0.1685, 0.9253, 0.578], ["C", "2i", 0.2618, 0.1801, 0.257], ["C", "2i", 0.2813, 0.9105, 0.4939], ["C", "2i", 0.2911, 0.9665, 0.1493], ["C", "2i", 0.3229, 0.7821, 0.4964], ["C", "2i", 0.3659, 0.0932, 0.212], ["C", "2i", 0.4095, 0.8761, 0.1051], ["C", "2i", 0.4257, 0.6603, 0.0084], ["H", "2i", 0.0579, 0.8407, 0.0883], ["H", "2i", 0.104, 0.6192, 0.1369], ["H", "2i", 0.1173, 0.0021, 0.5974], ["H", "2i", 0.1189, 0.0147, 0.8361], ["H", "2i", 0.1613, 0.3841, 0.1298], ["H", "2i", 0.3137, 0.2664, 0.2998], ["H", "2i", 0.3226, 0.9744, 0.4442], ["H", "2i", 0.3482, 0.5798, 0.9613], ["H", "2i", 0.4892, 0.1205, 0.2242], ["H", "2i", 0.4982, 0.3605, 0.9123], ["H", "2i", 0.4988, 0.6955, 0.9509], ["B", "2i", 0.2581, 0.5753, 0.6136], ["O", "2i", 0.3197, 0.7577, 0.0457], ["O", "2i", 0.4326, 0.0956, 0.8782], ["N", "2i", 0.1155, 0.5468, 0.6964], ["N", "2i", 0.2419, 0.7179, 0.5778], ["Cl", "2i", 0.1604, 0.295, 0.7067], ["Cl", "2i", 0.4604, 0.711, 0.4125], ["F", "2i", 0.2251, 0.4842, 0.5016], ["F", "2i", 0.4239, 0.5745, 0.6921]]}}, "values": {"formation_energy_eV_per_atom": -0.352, "energy_above_hull_meV_per_atom": 299, "cohesive_energy_eV_per_atom": 5.29, "band_gap_eV": 1.73, "gap_is_direct": false, "least_direct_gap_eV": 1.75, "density_g_per_cm3": 1.7, "volume_Å3_per_atom": 10.45, "magnetic_order": "none", "covalent_groups_of_non_metals_per_formula_unit": {"C17H11BCl2F2N2O2": 1}, "dimensions_of_bonding": 0, "is_polar": false, "nearest_neighbours_Å": {"C–H": 1.08, "C–O": 1.21, "C–N": 1.34, "B–F": 1.37, "C–C": 1.38, "C–Cl": 1.69}, "neighbours": {"C1, C4, C7, C8, C10, C11, C12 and C15": "1 H at 1.08 Å and 2 C at 1.38 to 1.41 Å (C–C–C 106 to 121°)", "C2 and C9": "1 N at 1.39 Å and 2 C at 1.40 to 1.41 Å", "C3, C6 and C13": "3 C at 1.39 to 1.48 Å", "C5 and C14": "1 N at 1.34 to 1.35 Å, 1 C at 1.40 Å (N–C–C 111 to 112°) and 1 Cl at 1.69 to 1.70 Å", "C16": "2 O at 1.21 and 1.34 Å (123° apart) and 1 C at 1.48 Å", "C17": "3 H at 1.09 Å and 1 O at 1.44 Å", "H1, H2, H3, H4, H5, H6, H7, H8, H9, H10 and H11": "1 C at 1.08 to 1.09 Å", "B": "2 F at 1.37 and 1.40 Å (111° apart) and 2 N at 1.56 Å", "O1": "2 C at 1.34 and 1.44 Å (116° apart)", "O2": "1 C at 1.21 Å", "N1 and N2": "2 C at 1.34 to 1.39 Å (107° apart) and 1 B at 1.56 Å", "Cl1 and Cl2": "1 C at 1.69 to 1.70 Å", "F1 and F2": "1 B at 1.37 to 1.40 Å"}, "lowest_mixture_of_other_formulas": [{"formula": "C", "share_of_atoms": 0.46}, {"formula": "NH4Cl", "space_group": "P-43m", "share_of_atoms": 0.324, "formation_energy_eV_per_atom": -0.706, "structure_is_from": "the Materials Project"}, {"formula": "H2BOF3·H2O", "space_group": "P2_1/c", "share_of_atoms": 0.18, "formation_energy_eV_per_atom": -1.934, "structure_is_from": "the Materials Project"}, {"formula": "HBO2", "space_group": "P2_1/c", "share_of_atoms": 0.036, "formation_energy_eV_per_atom": -2.038, "structure_is_from": "the Materials Project"}], "energy_above_that_mixture_meV_per_atom": 299}, "measured": ["Measured at 100 K: a = 7.831 Å, b = 10.301 Å, c = 10.462 Å, α = 96.58°, β = 101.74° and γ = 97.03° (Pliquett et al., Dalton transactions, 2018; COD 7047037). The relaxed volume is 4.7% smaller. In the measured cell, the relaxed fractional coordinates put every atom but H within 0.11 Å of its measured place, and every H within 0.26 Å. A measured place of H is often rough, above all where it was found with X-rays, which hardly see H and put it too near the atom that it is bonded to."], "notes_on_the_results": {"notes": ["DFT reaches this structure both by itself and after a learned potential has taken the relaxation's first steps. No distortion of lower symmetry was looked for, except any that an order of spins or orbitals brings, so the crystal may be unstable against one.", "The strongest bonds, judged by their lengths, form separate C₁₇H₁₁BO₂N₂Cl₂F₂ groups, and the shortest contact between those is H–H at 2.17 Å. Between atoms other than H it is C–F at 2.88 Å.", "The formation energy is relative to graphite, H₂ molecules, α-rhombohedral B, O₂ molecules, N₂ molecules, Cl₂ molecules and F₂ molecules.", "No moments survive from a start with parallel spins.", "The band gap is indirect, from a point near k = (0.29, 0.17, −0.16) to a point near k = (0.37, −0.25, 0.25). At their nearest, the two edges' k-points lie 0.29 Å⁻¹ apart. The least direct gap lies at a point near k = (0.43, 0.08, −0.25). Here k is in the reciprocal axes of the conventional cell.", "In our tests on crystals of molecules, so narrow a gap in r²SCAN+rVV10 was typically 25 to 40% narrower than HSE06's, which may itself be too narrow."]}, "run_times": {"relaxation_and_ground_state": ["The learned potential PET-MAD, first guess at the structure, which DFT may not use (74 atoms): 68 s on 4 vCPUs (AMD EPYC).", "r²SCAN+rVV10 single point, 2 runs (74 atoms, 12 k-points, spin-polarised): 31 to 34 s each on 16 vCPUs (Intel Xeon).", "r²SCAN+rVV10 relaxation, 4 runs (74 atoms): from 17 s (12 k-points, 2 steps) to 76 s (12 k-points, 18 steps) on 16 vCPUs (Intel Xeon), summing to 3.3 min.", "r²SCAN+rVV10 single point with band energies, 2 runs (74 atoms, 12 k-points): 37 s (bands at 61 k-points) and 38 s (bands at 66 k-points) on 16 vCPUs (Intel Xeon).", "Together these used 95 vCPU-minutes."]}}